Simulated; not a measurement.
{"property": "segregation of a dopant, solute or vacancy to a planar fault", "host": "Pt", "host_structure": "fcc", "fault": "intrinsic stacking fault on (1 1 1)", "guest": "Te on a site of Pt", "series": ["Guests on sites of Pt at the intrinsic stacking fault on (1 1 1) in fcc Pt"], "definition": "A segregation energy is that of the cell with the guest at a site, less that with it at the reference, 12.6 Å from the fault's middle. A negative one means that the fault binds the guest.", "method": "r²SCAN, with plane waves and PAW, in a fixed periodic cell of 132 sites, in which the faults lie 25 Å apart and the guest 9.7 Å from its images. The learned potential PET-MAD, which knows no charge, relaxed 15 starts, with the guest or its neighbours pushed off each site. r²SCAN relaxed every atom, from each ideal site, keeping each start's symmetry. The plane waves faded out smoothly about a cutoff of 570 eV, with Gaussian smearing of 0.2 eV, and energies are taken to zero width. It was relaxed on 4×4×1 k-points, and its energy is on 7×7×2. The DFT code's search for lower electronic states ran on each final structure, on the coarser mesh, and included magnetic ones. PBEsol and RPBE repeated the main sites as single points on r²SCAN's structures, at 330 and 330 eV. The structures were scaled by 0.994 for PBEsol and 1.013 for RPBE, which brings the pure host to that functional's own volume. There is no spin–orbit coupling, and no vibration or temperature. Neighbours are listed out to 3.40 Å, or to 1.22 times the nearest one's distance if that is more.", "known_errors": "No segregation energy has been checked directly. The changes that they imply in an intrinsic fault's energy missed their check against four measured alloys of Cu and Ag, with 5 to 10% of solute: all fell, as measured, but the median error was 75% (8 mJ/m²), and the three of Cu fell too far. Wider or longer cells, or denser k-meshes, moved the energies of ten substitutional solutes in nonmagnetic elemental metals by 0.005 eV (5%) on average, and at most by 0.02. Larger cells weren't tried in compounds. A search with three times the starts and no symmetry changed one of 13 cases drawn at random, none of them an interstitial, by over 0.01 eV. That was Ni in TiN, by 0.06, which can leave its site in several directions. A metal's expansion is an estimate, corrected by the finer mesh's stress and a guessed stiffness, and can differ by 0.05 Å from its relaxed structure's.", "segregation_energy_on_the_site_nearest_the_fault's_middle_eV": {"r2SCAN": -0.297, "PBEsol": -0.298, "RPBE": -0.273}, "agreement": "The methods agree on the sign. They span 0.025, or 9% of their mean size.", "sites": [{"height_ang": -1.17, "segregation_energy_eV": {"r2SCAN": -0.297, "PBEsol": -0.298, "RPBE": -0.273}, "r2SCAN": {"without_the_guest": {"stacking": "hexagonal", "neighbours_ang": "6 Pt at 2.787, 3 Pt at 2.806, 3 Pt at 2.832", "bader_charge_e": -0.01}, "neighbours_ang": "6 Pt at 2.821, 3 Pt at 2.842, 3 Pt at 2.860", "move_off_the_site_ang": 0.05, "bader_charge_e": 0.82, "segregation_on_the_coarser_mesh_eV": -0.263}}, {"height_ang": -3.46, "segregation_energy_eV": {"r2SCAN": -0.147, "PBEsol": -0.149, "RPBE": -0.138}, "r2SCAN": {"without_the_guest": {"stacking": "cubic", "neighbours_ang": "3 Pt at 2.781, 6 Pt at 2.787, 3 Pt at 2.806", "bader_charge_e": 0.01}, "neighbours_ang": "3 Pt at 2.800, 6 Pt at 2.811, 3 Pt at 2.872", "move_off_the_site_ang": 0.09, "bader_charge_e": 0.85, "segregation_on_the_coarser_mesh_eV": -0.137}}, {"height_ang": -5.73, "segregation_energy_eV": {"r2SCAN": 0.014}, "r2SCAN": {"without_the_guest": {"stacking": "cubic", "neighbours_ang": "6 Pt at 2.783, 6 Pt at 2.787", "bader_charge_e": 0.0}, "neighbours_ang": "3 Pt at 2.801, 6 Pt at 2.808, 3 Pt at 2.832", "move_off_the_site_ang": 0.02, "bader_charge_e": 0.86, "segregation_on_the_coarser_mesh_eV": -0.01}}, {"height_ang": -10.28, "segregation_energy_eV": {"r2SCAN": 0.005}, "r2SCAN": {"without_the_guest": {"stacking": "cubic", "neighbours_ang": "12 Pt at 2.787", "bader_charge_e": 0.0}, "neighbours_ang": "6 Pt at 2.809, 6 Pt at 2.822", "move_off_the_site_ang": 0.0, "bader_charge_e": 0.84, "segregation_on_the_coarser_mesh_eV": 0.001}}, {"height_ang": -12.56, "role": "the reference", "stands_at_eV": 0.0, "r2SCAN": {"without_the_guest": {"stacking": "cubic", "neighbours_ang": "12 Pt at 2.787", "bader_charge_e": 0.0}, "neighbours_ang": "6 Pt at 2.809, 6 Pt at 2.822", "move_off_the_site_ang": 0.0, "bader_charge_e": 0.85}}], "change_in_the_fault's_energy_for_each_percent_of_those_sites_mJ_per_m2": {"about": "It's an estimate for dilute guests spread at random, with no segregation. One part sums the energies on the 6 atomic planes of Pt nearest the fault, and is uncertain by about 0.7, from the reference alone. The other is from the fault's own stress, as each per cent changes the lattice by +0.13%, taken as alike along all axes.", "r2SCAN": -15.2, "its_parts": {"from_the_sites": -20.5, "from_the_lattice": 5.3}}, "relaxation_volume_at_the_reference_from_the_cell's_pressure_r2SCAN_ang3": 6.0, "clean_fault_r2SCAN": {"energy_mJ_per_m2": 336, "expansion_along_the_normal_ang": 0.08, "volume_for_each_site_ang3": 15.36}, "perfect_crystal_r2SCAN": {"space_group": "Fm-3m (225)", "unstrained_cell_to_which_the_indices_refer": {"a_ang": 3.942, "b_ang": 3.942, "c_ang": 3.942, "alpha": 90.0, "beta": 90.0, "gamma": 90.0}, "bulk_modulus_at_fixed_shape_and_sites_GPa": 271}, "structures_r2SCAN": {"about": "The atoms are those nearest the guest, in Å from it, with z along the fault's normal.", "cell_ang": [[8.361, -4.827, 0.0], [0.0, 9.655, 0.0], [0.0, 0.0, 25.116]], "at_a_height_of_-1.17_ang": ["Te 0.000 0.000 0.000", "Pt 1.409 2.443 -0.045", "Pt 2.820 -0.001 -0.045", "Pt -1.411 -2.442 -0.045", "Pt 1.411 -2.442 -0.045", "Pt -2.820 -0.001 -0.045", "Pt -1.409 2.443 -0.045", "Pt 1.429 0.825 2.313", "Pt 0.000 -1.650 2.313", "Pt -1.429 0.825 2.313", "Pt 1.405 0.811 -2.356", "Pt 0.000 -1.622 -2.356", "Pt -1.405 0.811 -2.356", "Pt -2.763 -1.595 2.287", "Pt 2.763 -1.595 2.287", "Pt 0.000 3.191 2.287", "Pt -2.786 -1.608 -2.353", "Pt 2.786 -1.608 -2.353", "Pt 0.000 3.217 -2.353", "Pt 0.000 0.000 4.598", "Pt 4.176 2.411 -0.053", "Pt 0.000 -4.822 -0.053", "Pt -4.176 2.411 -0.053", "Pt 1.389 -4.052 2.292", "Pt -2.814 3.229 2.292", "Pt 1.393 -4.027 -2.362", "Pt -2.791 3.220 -2.362", "Pt -1.392 -0.803 -4.622", "Pt 0.000 1.607 -4.622", "Pt 1.392 -0.803 -4.622"], "at_the_reference": ["Te 0.000 0.000 0.000", "Pt 1.405 2.433 0.000", "Pt 2.809 0.000 0.000", "Pt -1.405 -2.433 0.000", "Pt 1.405 -2.433 0.000", "Pt -2.809 0.000 0.000", "Pt -1.405 2.433 0.000", "Pt 1.408 0.813 -2.306", "Pt -1.408 -0.813 2.306", "Pt 1.408 -0.813 2.306", "Pt 0.000 -1.625 -2.306", "Pt 0.000 1.625 2.306", "Pt -1.408 0.813 -2.306", "Pt 2.788 1.610 2.288", "Pt -2.788 -1.610 -2.288", "Pt 0.000 -3.219 2.288", "Pt 2.788 -1.610 -2.288", "Pt -2.788 1.610 2.288", "Pt 0.000 3.219 -2.288", "Pt 0.000 -4.827 0.000", "Pt 4.181 -2.414 0.000", "Pt 2.790 -3.221 2.288", "Pt 1.395 -4.027 -2.288", "Pt -1.395 4.027 2.288", "Pt -2.790 3.221 -2.288", "Pt 1.394 0.805 4.572", "Pt -1.394 -0.805 -4.572", "Pt 0.000 -1.610 4.572", "Pt 1.394 -0.805 -4.572", "Pt -1.394 0.805 4.572"]}, "run_times": ["r²SCAN relaxation of the perfect crystal, in the DFT code (1 atoms): 16 s on 8 vCPUs (AMD EPYC).", "r²SCAN relaxation of a fault, with single points of it and of the perfect crystal, in the DFT code (11 atoms): 445 s on 16 vCPUs (AMD EPYC).", "a search of a guest's sites and forms on the learned potential PET-MAD (132 atoms): 48 s on 16 vCPUs (Intel Xeon).", "r²SCAN runs of the wide cell without a guest, in the DFT code, 2 runs (132 atoms): 85 to 540 s each on 16 vCPUs (AMD EPYC).", "r²SCAN relaxation and single point of a guest at one site, in the DFT code, 5 runs (132 atoms): 1,066 to 3,285 s each on 16 vCPUs (AMD EPYC, Intel Xeon).", "PBEsol search for the perfect crystal's volume, in the DFT code (1 atoms): 5 s on 8 vCPUs (AMD EPYC).", "PBEsol single points on r²SCAN's structures, in the DFT code, 3 runs (132 atoms): 295 to 1,042 s each on 16 vCPUs (AMD EPYC, Intel Xeon).", "RPBE search for the perfect crystal's volume, in the DFT code (1 atoms): 5 s on 8 vCPUs (AMD EPYC).", "RPBE single points on r²SCAN's structures, in the DFT code, 3 runs (132 atoms): 342 to 987 s each on 16 vCPUs (AMD EPYC, Intel Xeon)."]}